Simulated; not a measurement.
{"formula": "HfPd3Ga2", "space_group": "P-3m1", "property": "electric field gradients and quadrupole couplings", "method": {"name": "r²SCAN", "program": "our DFT code", "known_error": "In our tests on 74 crystals, 83 quadrupole couplings of various elements lay typically 10% from the measured ones, and within 25% four times in five, though small ones can be far off."}, "notes": ["The gradients are for atoms at rest. Vzz is the tensor's principal value of largest size. A coupling is the size of eQVzz/h, for the isotope's tabulated quadrupole moment Q (Stone, IAEA, INDC(NDS)-0833, 2021). A site's number counts its element's sites in the structure's order.", "Spin–orbit coupling is left out, which can move the gradients at and beside Hf. In our tests it moved some heavy elements' by next to nothing, and Bi's in Bi₂Se₃ by over half."], "caution": "Some of these results are doubtful; see the notes after them.", "values": {"sites": {"Hf": {"Vzz_1e21_V_per_m2": -6.59, "asymmetry": 0.0, "isotope": "177Hf", "quadrupole_coupling_size_MHz": 537, "highest_NQR_line_MHz": 115}, "Pd1": {"Vzz_1e21_V_per_m2": 4.6, "asymmetry": 0.0, "isotope": "105Pd", "quadrupole_coupling_size_MHz": 73.4, "highest_NQR_line_MHz": 22.0}, "Pd2": {"Vzz_1e21_V_per_m2": 4.51, "asymmetry": 0.0, "isotope": "105Pd", "quadrupole_coupling_size_MHz": 72.0, "highest_NQR_line_MHz": 21.6}, "Pd3": {"Vzz_1e21_V_per_m2": 3.69, "asymmetry": 0.0, "isotope": "105Pd", "quadrupole_coupling_size_MHz": 58.9, "highest_NQR_line_MHz": 17.7}, "Ga1": {"Vzz_1e21_V_per_m2": 6.94, "asymmetry": 0.0, "Vzz_axis": "along c", "isotope": "69Ga", "quadrupole_coupling_size_MHz": 28.7, "highest_NQR_line_MHz": 14.3}, "Ga2": {"Vzz_1e21_V_per_m2": -3.25, "asymmetry": 0.0, "Vzz_axis": "along c (towards a neighbouring Pd)", "isotope": "69Ga", "quadrupole_coupling_size_MHz": 13.5, "highest_NQR_line_MHz": 6.73}, "Ga3": {"Vzz_1e21_V_per_m2": 2.43, "asymmetry": 0.0, "Vzz_axis": "along c (towards a neighbouring Pd)", "isotope": "69Ga", "quadrupole_coupling_size_MHz": 10.0, "highest_NQR_line_MHz": 5.01}}}, "structure": {"cell": {"a": 4.44, "c": 11.042}, "sites": [["Hf", "2d", "1/3", "2/3", 0.1737], ["Pd", "2c", 0, 0, 0.2754], ["Pd", "2d", "1/3", "2/3", 0.4289], ["Pd", "2d", "1/3", "2/3", 0.9266], ["Ga", "1a", 0, 0, 0], ["Ga", "1b", 0, 0, 0.5], ["Ga", "2d", "1/3", "2/3", 0.6756]], "relaxed_in": "r²SCAN", "starting_structure": "a calculated one from the Alexandria database"}, "ground_state": {"method": "r²SCAN", "program": "our DFT code", "energy_above_hull_meV_per_atom": 68, "magnetic_order": "none"}, "notes_on_the_results": {"notes": ["By Löwdin's projections, Ga1's p orbital along the axis of Vzz holds 0.79 electrons, and the two across it 0.90 each on average; Ga2's p orbital along the axis of Vzz holds 0.73 electrons, and the two across it 0.73 each on average; Ga3's p orbital along the axis of Vzz holds 0.80 electrons, and the two across it 0.83 each on average. These counts move charge from anions to cations, so they compare only between sites with like neighbours, and to about 0.03 electron. In our tests an imbalance of under 0.2 electron followed the gradient poorly.", "The gradient at Pd1, Pd2 and Pd3 is what is left of large parts that cancel. In our repeats of gradients over 0.3 × 10²¹ V/m² that passed our other checks, our DFT code's and VASP's sizes differed by over a quarter at 3 of 36 sites of Pd and 12 of 55 of Pt.", "At Hf, Pd1, Pd2 and Pd3, a coarser mesh of k-points may change the gradient by up to a quarter, or by 0.04 × 10²¹ V/m² where it is small."]}, "run_times": {"this_property": ["Our DFT code, r²SCAN single point with electric field gradients (12 atoms, 1,125 k-points): 24 s on 16 vCPUs (Intel Xeon).", "Our DFT code, r²SCAN single point with electric field gradients (12 atoms, 605 k-points): 39 s on 4 vCPUs (Intel Xeon).", "Our DFT code, r²SCAN single point (12 atoms, 605 k-points): 53 s on 4 vCPUs (Intel Xeon).", "Together these used 13 vCPU-minutes."]}}